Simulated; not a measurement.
{"material": "amorphous Hf₀.₈Si₀.₂O₂ on monolayer WSe₂", "family": "amorphous insulators on monolayer channels", "design": {"channel": "WSe2", "host": "Hf", "guest": "Si", "share": 0.2, "nitrogen": 0}, "what": "one periodic stack of amorphous Hf₀.₈Si₀.₂O₂ and monolayer WSe₂, with two interfaces", "formula": "Hf32W12H8O84Se24Si8", "method": "A stack is periodic, with one perfect trigonal prismatic sheet of 12 formula units between the two faces of a film of the insulator. The film was melted and quenched alone by the learned potential PET-MAD, with every mass set to 25 u, and four hydrogens on each face, which extra anions balance (two H₂O in an oxide). Restraints kept it within 21 Å, the anions apart, and each hydrogen on an anion near its face. That potential, with D3's dispersion, laid the sheet on the film and set the stack's height. Then r²SCAN+rVV10 relaxed its atoms for up to about eight steps at Γ, and r²SCAN at one other k-point lined up the sheet and the film's middle by the potentials at their atoms. The insulator's edges are medians over 6 cells of the glass alone, which PET-MAD quenched and r²SCAN relaxed. They are from PBE0 with 1/ε∞ of exact exchange, in one snapshot of PET-MAD's zero-point and 300 K vibrations. The sheet is cut from the 2H crystal, as r²SCAN+rVV10 relaxes that. Its edges are the free sheet's in HSE06, each moved as spin–orbit coupling moves r²SCAN's. The code is our DFT code, but for the crystal, the spin–orbit shifts and the glass's ε∞, which are VASP's.", "check_against_measurements": {"summary": "This method failed its check, against 20 barriers for holes by photoemission on MoS₂ and WS₂ of one or more layers. A change of insulator was 1.31 eV off (root mean square), where 0.5 was allowed and predicting no change gives 1.28. The values were 1.0 eV off, and the worst, one each of TiO₂ and ZnO, 2.5 eV. Three changes of channel on silica were 0.95 eV off, against 0.57. Six conduction edges by internal photoemission were from 0.4 eV too low to 1.4 eV too high. These figures are from before hydrogen was tethered to the anions in the melt. The channel's gap, which the barrier for electrons subtracts, is unchecked, as are the density, the permittivity and the bonds.", "properties": {}}, "caveats": ["The barriers rest on the dipoles of the film's faces, which the potential and the assumed amount of hydrogen set, and the standard errors leave that out. The potential feels no long-range field, and nothing keeps a film unpolarised. So a stack's barriers are for the film's middle, between faces whose own can differ by 2 eV. An insulator that is grown on a sheet may meet it quite differently, and its screening of the sheet's gap isn't included.", "A stack has a gap if r²SCAN gives it over 0.3 eV at its one k-point. The others are averaged in, and the mean is unsound if they are the majority.", "By our own rule, a cell is partly crystallised if its cations' strongest Bragg peak is over half a perfect crystal's. Glassy ones have 0.15 to 0.4 of it, and some lie between.", "The hybrid's gaps of these glasses can miss those of real films by about 2 eV either way. Silica's is 9.9 eV against a measured 8.9 (Afanas'ev and Stesmans, 2000).", "The quick quench leaves defects in some films, such as molecules of water, or silicon with under four anions."], "this_stack": {"electron_barrier_ev": 1.396, "hole_barrier_ev": 3.44, "r2scan_gap_at_one_k_point_ev": 2.264}, "mean_of_all_stacks": {"electron_barrier_ev": 1.474, "hole_barrier_ev": 3.362, "percent_with_a_gap": 100.0}, "partly_crystallised": false, "strongest_bragg_peak_of_the_cations": 0.264, "closest_pair_across_without_hydrogen": {"atoms": "Se–O", "angstrom": 3.05}, "hydrogens_on_no_anion": 0, "oxygens_with_two_or_more_hydrogens": 0, "silicons_with_under_four_anions": 0, "quench_ps": 13.8, "structure_from_learned_potential": {"lattice_angstrom": [[11.424, 0.0, 0.0], [-5.712, 9.894, 0.0], [0.0, 0.0, 24.905]], "sites_fractional": [["W", 0.158, 0.6641, 0.0611], ["Se", 0.825, 0.3308, 0.9937], ["Se", 0.8233, 0.3291, 0.1263], ["W", 0.325, 0.998, 0.0611], ["Se", 0.9917, 0.6645, 0.9945], ["Se", 0.9908, 0.6627, 0.128], ["W", 0.1592, 0.164, 0.0611], ["Se", 0.8259, 0.8302, 0.9951], ["Se", 0.8257, 0.8314, 0.1285], ["W", 0.3238, 0.4956, 0.0617], ["Se", 0.9922, 0.1634, 0.9942], ["Se", 0.9925, 0.1645, 0.1273], ["W", 0.4921, 0.8327, 0.0612], ["Se", 0.1589, 0.4975, 0.9944], ["Se", 0.1577, 0.4968, 0.1273], ["W", 0.4913, 0.3305, 0.0613], ["Se", 0.1581, 0.9968, 0.9944], ["Se", 0.1589, 0.998, 0.1284], ["W", 0.6598, 0.6644, 0.0618], ["Se", 0.3254, 0.3307, 0.9943], ["Se", 0.325, 0.3304, 0.1284], ["W", 0.8257, 0.9972, 0.0611], ["Se", 0.4905, 0.663, 0.9965], ["Se", 0.4918, 0.6654, 0.1277], ["W", 0.6574, 0.1633, 0.0601], ["Se", 0.3251, 0.831, 0.9944], ["Se", 0.3247, 0.831, 0.1276], ["W", 0.8243, 0.4974, 0.0608], ["Se", 0.4909, 0.1642, 0.9938], ["Se", 0.4925, 0.1642, 0.1277], ["W", 0.9922, 0.8309, 0.0617], ["Se", 0.6579, 0.498, 0.9944], ["Se", 0.6583, 0.497, 0.1282], ["W", 0.9918, 0.3303, 0.0606], ["Se", 0.6589, 0.9963, 0.9939], ["Se", 0.6591, 0.9988, 0.1273], ["Si", 0.77, 0.0344, 0.2802], ["Si", 0.7894, 0.9507, 0.6444], ["Hf", 0.1311, 0.7748, 0.74], ["Hf", 0.2215, 0.3351, 0.6846], ["O", 0.1338, 0.9989, 0.3512], ["O", 0.1477, 0.9315, 0.5714], ["O", 0.1148, 0.6114, 0.6927], ["O", 0.4489, 0.5718, 0.2481], ["Hf", 0.1267, 0.2929, 0.4305], ["Hf", 0.5418, 0.9147, 0.7465], ["Hf", 0.3482, 0.1078, 0.6971], ["O", 0.2701, 0.8346, 0.3526], ["O", 0.1491, 0.5812, 0.5568], ["Hf", 0.5331, 0.6508, 0.6428], ["O", 0.9035, 0.3225, 0.3249], ["O", 0.1225, 0.8861, 0.4631], ["O", 0.938, 0.0591, 0.761], ["Si", 0.9955, 0.5173, 0.5795], ["Hf", 0.9605, 0.256, 0.5711], ["O", 0.4858, 0.8082, 0.352], ["O", 0.273, 0.5949, 0.3052], ["O", 0.3632, 0.8519, 0.5838], ["O", 0.7165, 0.469, 0.7681], ["Hf", 0.0307, 0.9542, 0.5065], ["O", 0.5912, 0.0842, 0.4086], ["O", 0.4337, 0.1651, 0.6241], ["O", 0.6202, 0.3393, 0.5342], ["O", 0.213, 0.1636, 0.6976], ["O", 0.3688, 0.3684, 0.5649], ["O", 0.6825, 0.076, 0.3198], ["Si", 0.2893, 0.2474, 0.5219], ["O", 0.4579, 0.4337, 0.6635], ["O", 0.8114, 0.317, 0.7243], ["O", 0.5605, 0.8044, 0.8016], ["O", 0.4529, 0.6683, 0.5627], ["Hf", 0.4339, 0.816, 0.5172], ["O", 0.9556, 0.6226, 0.6032], ["Hf", 0.3231, 0.1686, 0.3519], ["O", 0.3387, 0.2784, 0.2774], ["O", 0.8482, 0.1661, 0.2387], ["O", 0.4271, 0.8865, 0.2604], ["O", 0.4773, 0.0544, 0.7351], ["O", 0.4354, 0.1235, 0.3047], ["O", 0.8309, 0.8775, 0.4706], ["Hf", 0.3174, 0.4426, 0.301], ["O", 0.4777, 0.3095, 0.4069], ["O", 0.1194, 0.3733, 0.5109], ["O", 0.7866, 0.7823, 0.8051], ["O", 0.0827, 0.8955, 0.7792], ["Hf", 0.5095, 0.1736, 0.4537], ["O", 0.3616, 0.0525, 0.4039], ["O", 0.9074, 0.4029, 0.5317], ["Hf", 0.0834, 0.5289, 0.4673], ["O", 0.9752, 0.5862, 0.7753], ["O", 0.0518, 0.0871, 0.4378], ["O", 0.3094, 0.3387, 0.4679], ["O", 0.2194, 0.283, 0.3621], ["O", 0.9813, 0.4401, 0.2296], ["Hf", 0.6305, 0.237, 0.7725], ["O", 0.9053, 0.9121, 0.6628], ["O", 0.1018, 0.312, 0.2686], ["O", 0.3082, 0.5396, 0.6446], ["O", 0.467, 0.0136, 0.5068], ["O", 0.4672, 0.7626, 0.6886], ["O", 0.311, 0.7826, 0.7605], ["O", 0.8888, 0.813, 0.5586], ["Hf", 0.4661, 0.9922, 0.3431], ["Si", 0.8411, 0.5199, 0.8121], ["Hf", 0.9189, 0.8834, 0.7494], ["O", 0.3593, 0.1569, 0.5117], ["O", 0.9429, 0.7169, 0.6978], ["O", 0.646, 0.6598, 0.7044], ["O", 0.8954, 0.0339, 0.3117], ["Hf", 0.9501, 0.9663, 0.3747], ["Hf", 0.772, 0.468, 0.4861], ["O", 0.8414, 0.6057, 0.8633], ["Hf", 0.5634, 0.3886, 0.605], ["O", 0.9629, 0.6084, 0.4796], ["O", 0.2017, 0.9112, 0.6768], ["O", 0.4628, 0.5374, 0.3559], ["Hf", 0.3481, 0.0103, 0.5692], ["O", 0.6759, 0.8866, 0.2546], ["O", 0.2289, 0.4956, 0.4168], ["Hf", 0.5419, 0.4849, 0.7441], ["O", 0.7136, 0.9641, 0.698], ["Hf", 0.4834, 0.4899, 0.4282], ["O", 0.1341, 0.1454, 0.5364], ["Hf", 0.2868, 0.6204, 0.7174], ["O", 0.0895, 0.6201, 0.3938], ["Hf", 0.7899, 0.2137, 0.3872], ["Hf", 0.663, 0.7176, 0.5212], ["O", 0.8685, 0.1101, 0.5174], ["Si", 0.7836, 0.993, 0.4742], ["Hf", 0.4864, 0.7496, 0.2762], ["Hf", 0.8686, 0.1665, 0.726], ["O", 0.7229, 0.3264, 0.4323], ["O", 0.9175, 0.7817, 0.3766], ["O", 0.5468, 0.5658, 0.8146], ["Si", 0.633, 0.7261, 0.8269], ["O", 0.6553, 0.755, 0.8913], ["O", 0.7139, 0.4362, 0.6527], ["O", 0.968, 0.3293, 0.4293], ["O", 0.3384, 0.4818, 0.7423], ["O", 0.8074, 0.0503, 0.4135], ["O", 0.6996, 0.0982, 0.7763], ["O", 0.506, 0.6485, 0.469], ["O", 0.8691, 0.1149, 0.6317], ["O", 0.6257, 0.5844, 0.5826], ["O", 0.5588, 0.2058, 0.8468], ["O", 0.6743, 0.5697, 0.4695], ["O", 0.2852, 0.7152, 0.4659], ["O", 0.9508, 0.4033, 0.6268], ["Hf", 0.9971, 0.8135, 0.623], ["Si", 0.9527, 0.3115, 0.2664], ["Hf", 0.8927, 0.5005, 0.6896], ["O", 0.6829, 0.8369, 0.6046], ["O", 0.6358, 0.8971, 0.5001], ["Hf", 0.2711, 0.4876, 0.5664], ["O", 0.8135, 0.3706, 0.8344], ["O", 0.479, 0.2763, 0.7429], ["O", 0.1338, 0.3172, 0.6096], ["O", 0.0607, 0.319, 0.7181], ["Hf", 0.2906, 0.6745, 0.3784], ["Hf", 0.0998, 0.8069, 0.3926], ["H", 0.0317, 0.5257, 0.2476], ["H", 0.3967, 0.2728, 0.2508], ["H", 0.0823, 0.2205, 0.2759], ["H", 0.4041, 0.9214, 0.2296], ["H", 0.5749, 0.7076, 0.9128], ["H", 0.4683, 0.1836, 0.8558], ["H", 0.8324, 0.6841, 0.855], ["H", 0.76, 0.3396, 0.867]]}, "structure_after_r2scan": {"lattice_angstrom": [[11.424, 0.0, 0.0], [-5.712, 9.894, 0.0], [0.0, 0.0, 24.905]], "sites_fractional": [["W", 0.1531, 0.7207, 0.062], ["Se", 0.8191, 0.3876, 0.9942], ["Se", 0.8184, 0.3863, 0.1281], ["W", 0.3192, 0.0549, 0.0619], ["Se", 0.9864, 0.721, 0.9951], ["Se", 0.9859, 0.7197, 0.1291], ["W", 0.1541, 0.2213, 0.0615], ["Se", 0.8199, 0.8868, 0.9955], ["Se", 0.8215, 0.8888, 0.1298], ["W", 0.3184, 0.5533, 0.0628], ["Se", 0.9863, 0.2205, 0.9947], ["Se", 0.988, 0.2225, 0.1279], ["W", 0.4869, 0.8899, 0.0624], ["Se", 0.1539, 0.5547, 0.9948], ["Se", 0.1523, 0.5541, 0.1291], ["W", 0.4869, 0.3886, 0.0624], ["Se", 0.1525, 0.0537, 0.9947], ["Se", 0.1533, 0.0551, 0.1293], ["W", 0.6544, 0.7213, 0.0633], ["Se", 0.3209, 0.3889, 0.995], ["Se", 0.3192, 0.3866, 0.1295], ["W", 0.8197, 0.0538, 0.0621], ["Se", 0.4857, 0.7212, 0.9974], ["Se", 0.4857, 0.7225, 0.1298], ["W", 0.6527, 0.2202, 0.0614], ["Se", 0.3198, 0.8882, 0.995], ["Se", 0.319, 0.8886, 0.1288], ["W", 0.8188, 0.5538, 0.0618], ["Se", 0.4859, 0.2216, 0.9949], ["Se", 0.4868, 0.2209, 0.129], ["W", 0.9868, 0.8878, 0.0624], ["Se", 0.6529, 0.5552, 0.9952], ["Se", 0.6537, 0.5538, 0.1299], ["W", 0.9864, 0.3883, 0.0614], ["Se", 0.6533, 0.0535, 0.9946], ["Se", 0.654, 0.0556, 0.1293], ["Si", 0.7688, 0.0086, 0.2804], ["Si", 0.7902, 0.9388, 0.6444], ["Hf", 0.1307, 0.7613, 0.7405], ["Hf", 0.2233, 0.3229, 0.6849], ["O", 0.1337, 0.9844, 0.3516], ["O", 0.1464, 0.9215, 0.574], ["O", 0.1175, 0.6002, 0.6926], ["O", 0.4527, 0.5552, 0.2459], ["Hf", 0.1244, 0.2785, 0.4282], ["Hf", 0.5423, 0.9008, 0.7474], ["Hf", 0.3516, 0.0951, 0.6967], ["O", 0.2788, 0.8186, 0.3494], ["O", 0.148, 0.565, 0.557], ["Hf", 0.536, 0.6397, 0.6432], ["O", 0.9308, 0.2863, 0.3279], ["O", 0.1311, 0.8762, 0.4686], ["O", 0.9333, 0.0369, 0.76], ["Si", 0.9935, 0.5008, 0.5794], ["Hf", 0.9654, 0.2418, 0.5704], ["O", 0.4881, 0.7895, 0.3458], ["O", 0.2707, 0.573, 0.303], ["O", 0.3624, 0.8406, 0.5841], ["O", 0.7188, 0.4567, 0.7689], ["Hf", 0.0323, 0.9431, 0.5077], ["O", 0.5887, 0.0667, 0.4055], ["O", 0.4344, 0.1518, 0.6234], ["O", 0.6237, 0.3258, 0.5355], ["O", 0.2187, 0.1541, 0.6976], ["O", 0.3722, 0.3587, 0.5633], ["O", 0.6859, 0.062, 0.3175], ["Si", 0.2904, 0.2356, 0.5212], ["O", 0.4611, 0.4238, 0.6632], ["O", 0.8111, 0.3018, 0.7241], ["O", 0.5599, 0.7881, 0.8019], ["O", 0.4553, 0.6565, 0.5631], ["Hf", 0.4369, 0.8046, 0.5185], ["O", 0.9552, 0.6074, 0.6033], ["Hf", 0.3217, 0.1534, 0.3512], ["O", 0.34, 0.2589, 0.2757], ["O", 0.8606, 0.1368, 0.2398], ["O", 0.4263, 0.8754, 0.2561], ["O", 0.4793, 0.0413, 0.735], ["O", 0.4372, 0.11, 0.3048], ["O", 0.833, 0.8617, 0.4675], ["Hf", 0.3236, 0.4265, 0.2982], ["O", 0.4748, 0.289, 0.4056], ["O", 0.1229, 0.3588, 0.5105], ["O", 0.7835, 0.7643, 0.8084], ["O", 0.0726, 0.8736, 0.7799], ["Hf", 0.5058, 0.1524, 0.4512], ["O", 0.3509, 0.0278, 0.4038], ["O", 0.9049, 0.3799, 0.5338], ["Hf", 0.0881, 0.5178, 0.4672], ["O", 0.9765, 0.5701, 0.7749], ["O", 0.0548, 0.0729, 0.4383], ["O", 0.3069, 0.3213, 0.4661], ["O", 0.2205, 0.2692, 0.3609], ["O", 0.9647, 0.406, 0.2329], ["Hf", 0.632, 0.2232, 0.7727], ["O", 0.9035, 0.8964, 0.6626], ["O", 0.1185, 0.3009, 0.2585], ["O", 0.3112, 0.5289, 0.6445], ["O", 0.4682, 0.9998, 0.5063], ["O", 0.4694, 0.7505, 0.6891], ["O", 0.3119, 0.7696, 0.7609], ["O", 0.8871, 0.7981, 0.5579], ["Hf", 0.4708, 0.9761, 0.3386], ["Si", 0.8436, 0.5053, 0.8125], ["Hf", 0.9079, 0.8576, 0.7493], ["O", 0.3607, 0.1449, 0.5111], ["O", 0.9427, 0.7019, 0.6977], ["O", 0.6518, 0.6507, 0.7051], ["O", 0.8761, 0.9858, 0.3152], ["Hf", 0.9471, 0.9398, 0.3782], ["Hf", 0.7718, 0.4481, 0.4858], ["O", 0.8458, 0.5906, 0.8641], ["Hf", 0.5654, 0.3757, 0.6052], ["O", 0.9629, 0.588, 0.4842], ["O", 0.2036, 0.8991, 0.6788], ["O", 0.4624, 0.5197, 0.356], ["Hf", 0.3465, 0.9981, 0.5682], ["O", 0.6688, 0.8686, 0.2506], ["O", 0.2272, 0.48, 0.4158], ["Hf", 0.5447, 0.4719, 0.7438], ["O", 0.7124, 0.9514, 0.6976], ["Hf", 0.4832, 0.471, 0.4277], ["O", 0.1364, 0.1341, 0.5381], ["Hf", 0.2888, 0.6085, 0.7172], ["O", 0.1, 0.6174, 0.3966], ["Hf", 0.7923, 0.1985, 0.3866], ["Hf", 0.6633, 0.6987, 0.5203], ["O", 0.8736, 0.0877, 0.5197], ["Si", 0.7859, 0.9771, 0.4748], ["Hf", 0.4806, 0.7327, 0.2691], ["Hf", 0.8695, 0.1506, 0.7268], ["O", 0.7197, 0.3079, 0.431], ["O", 0.9335, 0.7642, 0.3828], ["O", 0.545, 0.5485, 0.8142], ["Si", 0.6286, 0.7076, 0.829], ["O", 0.6431, 0.7323, 0.8934], ["O", 0.7149, 0.4235, 0.6533], ["O", 0.9658, 0.3179, 0.4312], ["O", 0.3427, 0.4711, 0.7416], ["O", 0.8091, 0.0409, 0.4154], ["O", 0.7008, 0.0836, 0.7769], ["O", 0.505, 0.6277, 0.4691], ["O", 0.8732, 0.1032, 0.6327], ["O", 0.6279, 0.5714, 0.5829], ["O", 0.5608, 0.1933, 0.8466], ["O", 0.6741, 0.5503, 0.4693], ["O", 0.293, 0.7007, 0.4666], ["O", 0.9543, 0.3907, 0.6281], ["Hf", 0.994, 0.7975, 0.6227], ["Si", 0.9632, 0.2835, 0.2658], ["Hf", 0.8954, 0.4853, 0.6896], ["O", 0.6832, 0.8249, 0.6049], ["O", 0.6373, 0.88, 0.4996], ["Hf", 0.2734, 0.4767, 0.5661], ["O", 0.8165, 0.3558, 0.8339], ["O", 0.4837, 0.2644, 0.7414], ["O", 0.1378, 0.3079, 0.6101], ["O", 0.0624, 0.3034, 0.7194], ["Hf", 0.2943, 0.6565, 0.3754], ["Hf", 0.1253, 0.8125, 0.3954], ["H", 0.0328, 0.4951, 0.2441], ["H", 0.4009, 0.248, 0.2521], ["H", 0.1094, 0.2143, 0.2495], ["H", 0.396, 0.9104, 0.2276], ["H", 0.5613, 0.7108, 0.9126], ["H", 0.4717, 0.1651, 0.8597], ["H", 0.8376, 0.6699, 0.8567], ["H", 0.7698, 0.3253, 0.868]]}, "definitions": "The barrier for holes is the channel's valence edge less the insulator's, and that for electrons is the insulator's conduction edge less the channel's. By our own rule, the glass's valence edge passes over one filled level for every 20 anions, which in oxides usually puts it 0.2 to 0.7 eV under the highest, and with nitrogen can put it further. Its conduction edge passes over up to as many empty levels that are spread over fewer than ten atoms.", "run_times": ["r²SCAN and HSE06 on the channel in our DFT code, 2 runs (3 to 12 atoms): 24 to 45 s each on 16 vCPUs (AMD EPYC, Intel Xeon).", "melt, quench and vibrations of the glass with PET-MAD, 6 runs (105 atoms): 2,193 to 2,435 s each on 4 vCPUs (AMD EPYC).", "r²SCAN relaxation of the glass in our DFT code, 6 runs (105 atoms): 224 to 977 s each on 16 vCPUs (AMD EPYC, Intel Xeon).", "levels of the glass in our DFT code, once with HSE06 and twice with dielectric-dependent PBE0, 6 runs (105 atoms): 405 to 776 s each on 16 vCPUs (AMD EPYC, Intel Xeon).", "melt and quench of the film with PET-MAD, 16 runs (132 atoms): 1,550 to 3,351 s each on 4 vCPUs (AMD EPYC).", "relaxation of the sheet on the film with PET-MAD and D3, 16 runs (168 atoms): 387 to 884 s each on 4 vCPUs (AMD EPYC).", "r²SCAN+rVV10 relaxation of the stack in our DFT code, 15 runs (168 atoms): 100 to 203 s each on 16 vCPUs (AMD EPYC, Intel Xeon).", "r²SCAN+rVV10 relaxation of the stack in our DFT code, with no result as it stopped with an error, 2 runs: 233 to 265 s each on 16 vCPUs (AMD EPYC, Intel Xeon)."]}